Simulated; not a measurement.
{"formula": "CeAl4C4", "space_group": "I4/m", "property": "relaxed structure and formation energy", "method": {"name": "r²SCAN", "program": "dft", "known_error": "On alloys and other crystals with few anions or none in our tests, it missed measured formation enthalpies by 0.05 eV per atom and volumes by 1.5% on average. Its competing phases and elements may have used any of our builds. Put on one zero, their energies agreed within 0.13 meV per atom in nine of ten, but about one magnetic run in fifty ended in another state."}, "notes": ["A learned potential took the relaxation's first steps, and DFT finished it. No distortion of lower symmetry was looked for, except any that an order of spins or orbitals brings, so the crystal may be unstable against one.", "The hull is built from a list of measured and predicted phases of these elements, in the same method. Most of those were relaxed by a learned potential and then loosely by DFT, which in a few left the potential's cell as it was.", "The formation energy is relative to fcc Ce, fcc Al and graphite.", "Our list of phases has no other structure of this formula, so none was compared.", "r²SCAN leaves the 4f electron of trivalent Ce at the Fermi level, which can make an insulator a metal. A partly filled 4f shell has several states in r²SCAN, and a calculation can end in one that is up to 0.1 eV per atom above the lowest."], "caution": "Some of these results are doubtful; see the notes after them.", "structure": {"cell": {"a": 8.178, "c": 3.315}, "sites": [["Ce", "2a", 0, 0, 0], ["Al", "8h", 0.1807, 0.358, 0], ["C", "8h", 0.2479, 0.589, 0]], "relaxed_in": "r²SCAN", "before_relaxation": {"source": "a guess, made by putting other elements into another crystal's structure, and relaxing or resizing it with learned potentials", "space_group": "I4/m", "cell": {"a": 8.174, "c": 3.295}, "sites": [["Ce", "2a", 0, 0, 0], ["Al", "8h", 0.1812, 0.3586, 0], ["C", "8h", 0.2485, 0.5892, 0]]}}, "values": {"formation_energy_eV_per_atom": -0.297, "energy_above_hull_meV_per_atom": 20, "cohesive_energy_eV_per_atom": 5.72, "band_gap_eV": 0.59, "gap_is_direct": false, "least_direct_gap_eV": 0.73, "density_g_per_cm3": 4.44, "volume_Å3_per_atom": 12.32, "magnetic_order": "none", "dimensions_of_bonding": 3, "is_polar": false, "nearest_neighbours_Å": {"Al–C": 1.97, "Ce–C": 2.74}, "neighbours": {"Ce": "8 C at 2.74 Å, 12 Al (4 at 3.28 and 8 at 3.30 Å) and 2 Ce at 3.31 Å [CeC₈ cube]", "Al": "4 C (1 at 1.97, 2 at 2.02 and 1 at 2.09 Å), 2 Al at 2.67 Å and 3 Ce (1 at 3.28 and 2 at 3.30 Å) [4 more Al at 3.13 Å]", "C": "4 Al (1 at 1.97, 2 at 2.02 and 1 at 2.09 Å) and 2 Ce at 2.74 Å"}, "lowest_mixture_of_other_formulas": [{"formula": "CeAl3C3", "space_group": "P6_3/mmc", "share_of_atoms": 0.778, "formation_energy_eV_per_atom": -0.352, "structure_is_by_analogy": true}, {"formula": "Al4C3", "space_group": "R-3m", "share_of_atoms": 0.194, "formation_energy_eV_per_atom": -0.22, "structure_is_from": "the Materials Project"}, {"formula": "C", "share_of_atoms": 0.028}], "energy_above_that_mixture_meV_per_atom": 20}, "notes_on_the_results": {"notes": ["With a gap as narrow as this crystal's, r²SCAN can put the wrong valley lowest, as it does in Ge.", "Through its 8 C, Ce shares faces with 2 Ce, edges with 12 Al, and corners with 8 Al. Through its 4 C, Al shares edges with 3 Ce and 2 Al, and corners with 2 Ce and 8 Al (Al–C–Al 104 to 171°).", "The relaxed crystal is itself among the listed phases, one built by analogy with a form of ThAl₄C₄.", "No moments survive from a start with parallel spins.", "The band gap is indirect, from Γ to a point near k = (0.6, 0.01, 0). The least direct gap lies at a point near k = (0.04, 0.37, 0.01). Here k is in the reciprocal axes of the conventional cell.", "At its size, the gap in r²SCAN is typically 20 to 40% too narrow, by our tests, and can be under half the real one."]}, "run_times": {"relaxation_and_ground_state": ["The learned potential PET-MAD, first guess at the structure, which DFT may not use (9 atoms): 14 s on 4 vCPUs (AMD EPYC).", "r²SCAN single point, 3 runs (9 atoms): from 7 s (81 k-points, spin-polarised) to 10 s (375 k-points) on 4 vCPUs (Intel Xeon), summing to 27 s.", "r²SCAN relaxation (9 atoms, 160 k-points, 5 steps): 9 s on 4 vCPUs (Intel Xeon).", "r²SCAN single point with band energies, 3 runs (9 atoms, 192 k-points): from 7 s (bands at 15 k-points) to 16 s (bands at 167 k-points) on 4 vCPUs (Intel Xeon), summing to 31 s.", "Together these used 5.4 vCPU-minutes."]}}